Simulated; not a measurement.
{"material": "amorphous Sb₂₅Si₂₀Ge₁₃Se₄₂", "family": "selector and phase-change alloys", "design": {"base": "Se", "second": "Ge", "second_percent": 13, "third": "Sb", "third_percent": 25, "fourth": "Si", "fourth_percent": 20}, "nominal_atomic_percent": {"Ge": 13.0, "Sb": 25.0, "Se": 42.0, "Si": 20.0}, "method": "A learned potential (a NEP) cooled 6 melts of about 100 atoms (starting temperature 1200 K) at 0.7 K/ps, under 0.3 GPa, and another, PET-MAD, annealed them. r²SCAN+rVV10 then relaxed each glass's atoms and volume at 0 K. The melts were cooled under a load, which was chosen to bring six trial glasses near their measured densities. So fast a quench leaves more disorder than a real glass has, and the composition may really crystallise or unmix. The cells were relaxed in r²SCAN+rVV10 at one k-point, without spin, first by VASP and then more tightly by our DFT code, which moved a cell's atoms by up to 0.87 Å. The density, the neighbours, the spectrum and HSE06's levels are our DFT code's, of the cells as it left them. The moduli, the formation energy and any dielectric constant are VASP's, of the cells as VASP had left them. A cell counts as relaxed if no force is over 0.15 eV/Å. A learned potential proposes how the ions follow a strain or a field, and directions in which it slides are pinned. That can leave one cell's modulus a fifth too high. The moduli are Voigt's averages, an upper bound. Neighbours are counted within 0.4 Å of the sum of their covalent radii but not across four-membered rings, and their means are over the atoms. The mean bond length averages each kind of bond's median. The formation energy is from the elements' crystals and molecules, whose runs had their own cutoff and k-meshes, with no correction. The electrons' responses are plain r²SCAN's. The spectrum is our DFT code's, of independent electrons on a 2×2×2 mesh, with the empty bands raised by HSE06's shift. Tauc's line is fitted where α is 100,000 to 400,000 per cm. The index is at 1550 nm, from that spectrum alone. The index leaves out the defects' absorption, below the Tauc gap or under 0.25 eV in r²SCAN. From that cut up to the foot of the range of Tauc's fit, or to 0.2 eV above the cut if that is higher, ε₂ is capped by a curve of Tauc's form, (1 − cut/E)², which is scaled to meet the spectrum there, so that ε₂ falls to zero with no step. That shape is a choice. The index's standard error holds the cut and the cap still. A nearly gapless cell's index can be a fifth from the others'. In plain r²SCAN the mean gap of the cells is 0.59 eV at Γ, but 0.43 eV on the spectrum's mesh, so a gap at Γ can overstate a cell's band gap.", "check_against_measurements": {"summary": "Against measurements on chalcogenide films and glasses, this method's mean error, and its root-mean-square error in a change, were: density 3% low and 4% (32 cases, and 1 with no value); Young's modulus 14% low and 20% (32 cases); index 7% high and 11% (18 cases); dielectric constant κ 4% high and 24% (8 cases, and 2 with no value); Tauc gap 22% low and 29% (27 cases). Over amorphous materials of all sorts, they were 1% high and 2% for 50 bond lengths, and 1% high and 13% for 53 coordination numbers. Between like materials the Tauc gap did no better than predicting no change. There were too few cases to judge dielectric constant κ. No formation energy or thermal conductivity was compared. The check didn't have the cap on the spectrum, or our DFT code's relaxation, spectra and levels, so the errors with those are untested.", "properties": {"density": {"bar": "met", "least_change_taken_as_resolved": "10%"}, "Young's modulus": {"bar": "missed, with an error in a change of 20%, against a bar of 13% and 44% for predicting no change", "least_change_taken_as_resolved": "22%"}, "refractive index": {"bar": "missed, with an error in a change of 11%, against a bar of 3.5% and 22% for predicting no change", "least_change_taken_as_resolved": "13%"}, "mean bond length": {"bar": "missed, with an error in a change of 2.7% among films, against a bar of 2% and 22% for predicting no change", "least_change_taken_as_resolved": "4%"}, "mean coordination number": {"bar": "missed, with an error in a change of 13% (15% among films), against a bar of 10% and 69% for predicting no change", "least_change_taken_as_resolved": "17%"}}, "failed": {"Tauc gap, between like materials": "an error in a change of 29%, against a bar of 9% and 24% for predicting no change"}}, "density_g_per_cm3": {"mean": 4.371, "standard_error": 0.051, "cells": 6}, "youngs_modulus_gpa": null, "refractive_index": {"mean": 3.196, "standard_error": 0.054, "cells": 6}, "static_dielectric_constant": {"mean": 14.696, "standard_error": 2.812, "cells": 2}, "tauc_gap_ev": {"mean": 0.969, "standard_error": 0.062, "cells": 6}, "mean_coordination": {"mean": 2.937, "standard_error": 0.006, "cells": 6}, "mean_bond_length_angstrom": {"mean": 2.498, "standard_error": 0.003, "cells": 6}, "formation_energy_ev_per_atom": {"mean": -0.145, "standard_error": 0.005, "cells": 6}, "reuss_lower_bound_on_youngs_modulus_gpa": null, "neighbours": {"Ge": {"Ge": {"number": 0.615, "median_distance_angstrom": 2.465}, "Sb": {"number": 1.487, "median_distance_angstrom": 2.687}, "Se": {"number": 1.231, "median_distance_angstrom": 2.452}, "Si": {"number": 0.436, "median_distance_angstrom": 2.404}}, "Sb": {"Ge": {"number": 0.773, "median_distance_angstrom": 2.687}, "Sb": {"number": 1.64, "median_distance_angstrom": 2.89}, "Se": {"number": 0.4, "median_distance_angstrom": 2.638}, "Si": {"number": 0.327, "median_distance_angstrom": 2.622}}, "Se": {"Ge": {"number": 0.381, "median_distance_angstrom": 2.452}, "Sb": {"number": 0.238, "median_distance_angstrom": 2.638}, "Si": {"number": 1.433, "median_distance_angstrom": 2.293}}, "Si": {"Ge": {"number": 0.283, "median_distance_angstrom": 2.404}, "Sb": {"number": 0.408, "median_distance_angstrom": 2.622}, "Se": {"number": 3.008, "median_distance_angstrom": 2.293}, "Si": {"number": 0.3, "median_distance_angstrom": 2.357}}}, "spectrum": {"note": "Near and below the gap it includes the defect states that so fast a quench leaves. There one cell's transition can dominate, and so coarse a mesh can exaggerate it. Points that those lowest transitions dominate are left out.", "photon_energy_ev": [1.0, 1.5, 2.0, 2.5, 3.0, 3.5, 4.0], "epsilon_2": [1.841, 3.554, 5.195, 7.517, 8.967, 10.359, 10.57]}, "each_cells_hse06_gap_between_levels_at_gamma_ev": [0.782, 1.073, 0.609, 1.241, 0.768, 0.592], "hse06_shift_of_the_spectrum_ev": 0.313, "each_cells_refractive_index": [3.316, 3.15, 3.251, 2.966, 3.154, 3.324], "notes_on_the_results": {"why_null": "Values of youngs_modulus_gpa and reuss_lower_bound_on_youngs_modulus_gpa that aren't known to be sound are left out.", "remarks": ["Cell 3 gave no response to a field. As VASP had left it, its gap in r²SCAN is under 0.25 eV, which is too narrow for a finite field.", "Cell 4 gave no response to a field. The electrons didn't reach self-consistency.", "HSE06's highest filled and lowest empty levels at Γ may be a defect's.", "HSE06's shift is how much further apart it puts the six levels on each side of the gap, on average, than r²SCAN does.", "Tauc's line is fitted to the cells' mean r²SCAN spectrum of independent electrons, raised by HSE06's shift, where α is 100,000 to 400,000 cm⁻¹.", "The cells that have a spectrum have a mean density of 4.371 g/cm³.", "The index depends on the place and the shape of its cut. With a linear ramp from 0.2 eV below the cut to 0.2 eV above it, in place of the cap, it would be 3.339."]}, "run_times": ["melt and quench on a learned NEP in LAMMPS, and an anneal on PET-MAD-S 1.6, 6 runs (98 to 102 atoms): 1,094 to 1,561 s each on 4 vCPUs (AMD EPYC).", "r²SCAN+rVV10 relaxation in our DFT code, 6 runs (98 to 102 atoms): 66 to 152 s each on 8 vCPUs (AMD EPYC).", "r²SCAN optical spectrum and HSE06 levels in our DFT code, 6 runs (98 to 102 atoms): 108 to 181 s each on 16 vCPUs (AMD EPYC)."]}